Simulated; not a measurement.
{"formula": "CaMgPt2", "space_group": "Pmmm", "property": "plasma frequency and Fermi velocity", "method": {"name": "r²SCAN", "program": "The DFT code and BoltzTraP2 26.3.1", "known_error": "In our tests on 28 metals, its plasma frequencies missed the measured ones by 13% in the median and were mostly too high, most of all in the magnets Fe and FeSn, at 1.7 and 2.6 times the measured."}, "notes": ["BoltzTraP2 interpolated the bands from 448 irreducible k-points. The sums over the Fermi surface are at 300 K, without spin–orbit coupling. The plasma frequency is Drude's, unscreened. All electrons are taken to have one mean free path λ, which isn't calculated. Correlations that make electrons heavier are left out."], "structure": {"cell": {"a": 3.05, "b": 3.447, "c": 6.859}, "sites": [["Ca", "1a", 0, 0, 0], ["Mg", "1c", 0, 0, 0.5], ["Pt", "2t", 0.5, 0.5, 0.2831]], "relaxed_in": "r²SCAN", "starting_structure": "a calculated one from the Alexandria database"}, "values": {"plasma_frequency_eV": 6.26, "rms_fermi_velocity_1e5_m_per_s": 10.6, "resistivity_times_mean_free_path_1e-16_ohm_m2": 13.9, "lowest_plasma_frequency_eV": 5.21, "highest_plasma_frequency_eV": 7.19, "resistivity_times_mean_free_path_along_best_axis_1e-16_ohm_m2": 10.8, "resistivity_times_mean_free_path_along_worst_axis_1e-16_ohm_m2": 19.3}, "ground_state": {"method": "r²SCAN", "program": "dft", "energy_above_hull_meV_per_atom": 93, "magnetic_order": "none"}, "notes_on_the_results": {"notes": ["The plasma frequency is 7.19 eV along a, 6.22 along b and 5.21 along c, with a root mean square of 6.26. On their own k-mesh, these sums have 0.24 states per eV and atom at the Fermi level.", "The resistivity times λ is 10.8 × 10⁻¹⁶ Ω m² along a, 14.2 along b and 19.3 along c, with a harmonic mean of 13.9."]}, "run_times": {"this_property": ["r²SCAN single point with band energies, 3 runs (4 atoms, 576 k-points): from 8 s (bands at 180 k-points) to 10 s (bands at 448 k-points) on 4 vCPUs (AMD EPYC), summing to 26 s.", "BoltzTraP2, band interpolation and Boltzmann transport, 2 runs (4 atoms, 4 bands): 7 s (448 irreducible k-points) and 8 s (180 irreducible k-points) on 4 vCPUs (AMD EPYC).", "Together these used 2.7 vCPU-minutes."]}}